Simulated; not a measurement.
{"formula": "CaCu4Ag", "space_group": "F-43m", "property": "relaxed structure and formation energy", "method": {"name": "r²SCAN", "program": "dft", "known_error": "On alloys and other crystals with few anions or none in our tests, it missed measured formation enthalpies by 0.05 eV per atom and volumes by 1.5% on average. Its competing phases and elements may have used any of our builds. Put on one zero, their energies agreed within 0.13 meV per atom in nine of ten, but about one magnetic run in fifty ended in another state."}, "notes": ["A learned potential took the relaxation's first steps, and DFT finished it. No distortion of lower symmetry was looked for, except any that an order of spins or orbitals brings, so the crystal may be unstable against one.", "The hull is built from a list of measured and predicted phases of these elements, in the same method. Most of those were relaxed by a learned potential and then loosely by DFT, which in a few left the potential's cell as it was.", "In our tests the cohesive energies of 22 transition metals missed by 0.4 eV per atom on average, and a compound carries its elements' errors in proportion.", "The states at the Fermi level are averaged over about 0.1 eV.", "The formation energy is relative to fcc Ca, fcc Cu and fcc Ag.", "Our list of phases has no other structure of this formula, so none was compared."], "values": {"formation_energy_eV_per_atom": -0.105, "energy_above_hull_meV_per_atom": 24, "cohesive_energy_eV_per_atom": 3.53, "band_gap_eV": 0.0, "states_at_fermi_level_per_eV_per_atom": 0.45, "unenhanced_sommerfeld_coefficient_mJ_per_K2_per_mol_of_atoms": 1.06, "density_g_per_cm3": 7.44, "volume_Å3_per_atom": 14.96, "magnetic_order": "none", "dimensions_of_bonding": 3, "is_polar": false, "nearest_neighbours_Å": {"Cu–Cu": 2.49, "Cu–Ag": 2.94, "Ca–Cu": 2.95}, "neighbours": {"Ca": "12 Cu at 2.95 Å and 4 Ag at 3.08 Å", "Cu": "6 Cu (3 at 2.49 and 3 at 2.53 Å), 3 Ag at 2.94 Å and 3 Ca at 2.95 Å [icosahedron]", "Ag": "12 Cu at 2.94 Å and 4 Ca at 3.08 Å"}, "lowest_mixture_of_other_formulas": [{"formula": "CaCu5", "space_group": "P6/mmm", "share_of_atoms": 0.714, "formation_energy_eV_per_atom": -0.115, "structure_is_from": "the Materials Project"}, {"formula": "Ca2Ag7", "space_group": "Cmcm", "share_of_atoms": 0.214, "formation_energy_eV_per_atom": -0.218, "structure_is_from": "the Materials Project"}, {"formula": "Cu", "share_of_atoms": 0.071}], "energy_above_that_mixture_meV_per_atom": 24}, "structure": {"cell": {"a": 7.108}, "sites": [["Ca", "4a", 0, 0, 0], ["Cu", "16e", 0.624, 0.624, 0.624], ["Ag", "4c", 0.25, 0.25, 0.25]], "relaxed_in": "r²SCAN", "before_relaxation": {"source": "a calculated one from the Alexandria database", "space_group": "F-43m", "cell": {"a": 7.204}, "sites": [["Ca", "4a", 0, 0, 0], ["Cu", "16e", 0.6242, 0.6242, 0.6242], ["Ag", "4c", 0.25, 0.25, 0.25]]}}, "notes_on_the_results": {"notes": ["The relaxed crystal is itself among the listed phases, one from Alexandria.", "No lower state came from starting with parallel spins."]}, "run_times": {"relaxation_and_ground_state": ["The learned potential PET-MAD, first guess at the structure, which DFT may not use (6 atoms): 11 s on 4 vCPUs (AMD EPYC).", "r²SCAN single point, 5 runs (6 atoms): from 5 s (7×7×7 k-mesh, light settings) to 9 s (1,024 k-points) on 4 vCPUs (AMD EPYC), summing to 35 s.", "r²SCAN relaxation (6 atoms, 432 k-points, 4 steps): 9 s on 4 vCPUs (AMD EPYC).", "r²SCAN single point with band energies (6 atoms, 8×8×8 k-mesh, bands at 96 k-points): 11 s on 4 vCPUs (AMD EPYC).", "Together these used 4.4 vCPU-minutes."]}}